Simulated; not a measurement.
{"formula": "Bi4CoFe3O12", "space_group": "P1", "property": "effective masses", "method": {"name": "r²SCAN+U without spin–orbit coupling or phonons, as the bare bands' conductivity masses, averaged over each edge's carriers at 300 K", "program": "The DFT code and BoltzTraP2 26.3.1"}, "notes": ["A carrier's mass is the harmonic mean over directions.", "The distance to the next band is the least at one k-point, among the states within 0.1 eV of the edge.", "Spin–orbit coupling on its heavy atoms can change the masses markedly.", "The moments are held in their order, which a real crystal may have lost at 300 K. Another order, even of nearly the same energy, can halve or double a heavy mass.", "Values are capped at 50 mₑ. A heavier mass is only rough, and the interpolation's noise can make it far too light.", "The calculated cell is nearly 8 copies of a smaller one. That folds the bands, so the next band can be the same one, brought from another wavevector.", "These masses can depend strongly on the U, and with the same U two codes differed by a quarter in one of our tests. Real carriers in such a crystal may hop as small polarons, which are left out.", "The remaining notes are on the crystal's structure and ground state.", "In our tests on oxides, the gap in r²SCAN with a U missed measured ones by 0.5 eV on average, and was about as often too wide as too narrow.", "With spin–orbit coupling a gap in r²SCAN+U is usually too narrow, so it needn't be nearer the real one than the gap without.", "r²SCAN+U can choose the wrong magnetic order, or give one to a crystal that really has none."], "caution": "Some of these results are doubtful; see the notes after them.", "structure": {"cell": {"a": 5.992, "b": 5.309, "c": 9.816, "alpha": 75.17, "beta": 86.23, "gamma": 63.46}, "sites": [["Bi", "1a", 0, 0, 0], ["Bi", "1a", 0.2527, 0.2583, 0.2528], ["Bi", "1a", 0.523, 0.4577, 0.5037], ["Bi", "1a", 0.7637, 0.7062, 0.7566], ["Co", "1a", 0.6628, 0.6189, 0.0914], ["Fe", "1a", 0.173, 0.1101, 0.5898], ["Fe", "1a", 0.4185, 0.3517, 0.8379], ["Fe", "1a", 0.9223, 0.8813, 0.3381], ["O", "1a", 0.1457, 0.469, 0.431], ["O", "1a", 0.1499, 0.9776, 0.4249], ["O", "1a", 0.1139, 0.4327, -0.0834], ["O", "1a", 0.3763, 0.7163, 0.1721], ["O", "1a", 0.406, 0.2023, 0.6751], ["O", "1a", 0.3896, 0.701, 0.6855], ["O", "1a", 0.6206, 1.0342, 0.4208], ["O", "1a", 0.6481, 0.4431, 0.9323], ["O", "1a", 0.652, 0.9401, 0.9292], ["O", "1a", 0.8979, 0.7117, 0.1812], ["O", "1a", 0.9067, 0.2086, 0.175], ["O", "1a", 0.8663, 0.2407, 0.6706]], "relaxed_in": "r²SCAN+U (U = 2.3 eV on Co and 2.5 eV on Fe)", "starting_structure": "a calculated one from the Materials Project"}, "values": {"electron_mass_mₑ": 16, "electron_masses_by_direction_mₑ": {"along b": 7.1, "at 2° from [1−11]": 22, "at 29° from [10−1]": "over 50"}, "electron_density_of_states_mass_mₑ": 8.1, "effective_density_of_conduction_states_at_300_K_per_cm3": 5.8e+20, "distance_to_the_next_conduction_band_of_its_spin_eV": 0.02, "hole_mass_mₑ": 1.9, "hole_masses_by_direction_mₑ": {"at 8° from b": 1.1, "at 9° from [1−11]": 1.6, "at 28° from [10−1]": 12}, "hole_density_of_states_mass_mₑ": 2.5, "effective_density_of_valence_states_at_300_K_per_cm3": 1e+20, "distance_to_the_next_valence_band_of_its_spin_eV": 0.01}, "ground_state": {"method": "r²SCAN+U", "program": "dft", "energy_above_hull_meV_per_atom": 18, "magnetic_order": "antiferromagnetic", "kind_of_order_is_decided_in_this_method": false}, "notes_on_the_results": {"notes": ["Electrons: 7.08 mₑ along b, 22.3 at 2° from [1−11] and 190 at 29° from [10−1], with a harmonic mean of 15.7. Their density-of-states mass, with all bands and valleys, is 8.15 mₑ. At the edge's own wavevector, the next band of its spin lies 0.16 eV higher. Among the states within 0.1 eV of the edge, that vertical distance falls to about 0.02 eV.", "The remaining notes are on the crystal's structure and ground state.", "The crystal's relaxation moved far from the starting structure.", "The ground state's band edges weren't searched for again with spin–orbit coupling, so its gap with that may be too wide."], "on_the_method": {"known_error": "We have no test on magnets or on bands as narrow as its electrons', whose masses depend strongly on the functional and the U, and whose real carriers often hop as small polarons."}}, "run_times": {"this_property": ["r²SCAN+U single point with band energies, 7 runs (40 atoms, 84 k-points, spin-polarised): from 99 s (bands at 58 k-points) to 11 min (bands at 268 k-points) on 16 vCPUs, summing to 43 min.", "BoltzTraP2, band interpolation and Boltzmann transport (40 atoms, 24 bands, 578 irreducible k-points): 12 s on 4 vCPUs (AMD EPYC).", "Together these used 11 vCPU-hours."]}}